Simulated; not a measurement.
{"material": "amorphous SiO₂/largely crystalline HfO₂ with an oxide layer of 50% V and 50% Zr", "family": "dipole layers between amorphous silica and largely crystalline hafnia", "design": {"dopant": "V", "codopant": "Zr", "share": 50}, "added_cations_1e14_per_cm2": {"V": 3.63, "Zr": 3.63}, "method": "Learned potentials made this structure. NEP89 quenched the two films, and PET-MAD relaxed them, and then, with every mass set to 25 u, melted the middle of the stack at 5000 K, held it at 3200 K for 4.5 ps, cooled it to 1400 K in 9 ps and then to 100 K, and relaxed it. r²SCAN at 500 eV (PAW, Γ point, dipole correction) then relaxed it for up to 12 steps, towards 0.12 eV/Å. Atoms tagged 0 stayed where the potentials put them, and those tagged 2 moved as one body. The undoped stacks' and crystalline oxides' values were calculated beforehand in the DFT code, with the same PAW files. A threshold shift is the vacuum step of a blank, which is the same stack with a layer of HfO₂, less this stack's.", "check_against_measurements": "This method missed its check: for six elements, differences between mean shifts were 0.32 V off, where 0.25 was allowed and predicting no change gives 0.44. That supports a large change's direction, and not its size. The other quantities are unchecked. No measured shift was compared for V. No measured shift was compared for Zr.", "limits": "There is no silicon channel, gate metal or fixed charge, and the layer was put at the interface by hand. The potentials have no explicit long-range electrostatics. PET-MAD's energies favour large dipoles more than r²SCAN's do, so it probably exaggerates differences between layers. The slab's free faces can set its gap. The melt's height is fixed by an assumed volume for each oxide, which the added thickness mostly repeats.", "note": "This is one small glass. Its step scatters from glass to glass by 0.6 to 1.2 V, depending on the layer, so only the mean of many is a prediction. A state's shares are as the DFT code divides it among the atoms, and another division would give other shares.", "zero_of_the_shifts": "The blank only adds HfO₂ to HfO₂, which should shift nothing, yet its vacuum step lies 0.26 ± 0.05 V from that of the stack with no layer, for an unknown cause. So the zero of these shifts is unsure by about that much, and those from the blank were mostly more negative than the measured ones. This layer's mean shift is negative from the blank and positive from the stack with no layer, so the calculation doesn't show which way it moves a threshold.", "threshold_shift_of_all_cells_V": {"mean": -0.211, "standard_error": 0.069, "cells": 127, "mean_from_the_stack_with_no_layer": 0.052}, "r2SCAN": {"vacuum_step_hafnia_less_silica_eV": -1.495, "slab_gap_eV": 2.26, "highest_filled_state_shares": {"Si": 0.01, "O": 0.94, "Hf": 0.02, "Zr": 0.02, "V": 0.02}, "lowest_empty_state_shares": {"Si": 0.0, "O": 0.26, "Hf": 0.03, "Zr": 0.0, "V": 0.7}, "threshold_shift_V": 0.228, "largest_force_left_eV_per_angstrom": 0.223, "dopants": {"V": {"effective_coordination_number": 4.05, "oxygen_bond_angstrom": 1.74, "share_of_its_oxygens_on_Si": 0.12, "share_of_its_oxygens_on_Hf": 0.76}, "Zr": {"effective_coordination_number": 4.76, "oxygen_bond_angstrom": 2.044, "share_of_its_oxygens_on_Si": 0.44, "share_of_its_oxygens_on_Hf": 0.5}}, "Si_O_Si_bridges": 41, "oxygens_on_one_Si": 14, "O_O_bonds": 0}, "structure_from_the_learned_potentials": {"cell_angstrom": [10.5, 10.5, 30.0], "elements": "Si O Si O O O O O O Si O O Si O O O Si O O O Si O O O Si O O O O O Si O Si Si Si Si Si Si O O O O O Si Si O O O Si O O Si O Si Si O O Si O Si O O O O Si O O O O O Si O O O O Hf O O O O Hf O O Hf O Hf Hf O O O O O Hf O Hf O Hf O Hf Hf Hf O Hf O Hf O Hf O Hf O O Hf O O Hf O Hf O O O O O O Hf Hf Hf Hf O O O O Hf O O O O O O O O O Hf O O Zr O O O O O V O O O O O O Zr Zr O V V O O Zr V O O O O", "tags": "11010110011110111000000011111010111100011100100100101001100110111001000112222112122212121111211211121212221122211211221112111221122222221111221211111111111111111111111111", "positions_angstrom": [[6.952, 9.043, 18.668], [7.84, 8.184, 17.657], [9.562, 9.841, 6.772], [1.811, 7.638, 15.019], [8.583, 8.67, 6.164], [4.251, 6.376, 18.296], [3.926, 1.558, 11.414], [3.155, 3.699, 8.327], [9.185, 4.072, 6.067], [3.849, 6.616, 11.192], [2.206, 10.385, 10.324], [9.863, 0.664, 12.161], [7.968, 8.323, 9.878], [2.905, 9.26, 8.059], [3.654, 8.08, 10.459], [6.189, 3.608, 10.449], [2.529, 8.966, 9.627], [1.441, 1.63, 7.762], [7.373, 2.01, 6.246], [2.531, 6.176, 7.777], [7.741, 3.559, 6.698], [5.068, 5.57, 8.056], [2.299, 7.861, 5.836], [6.284, 1.317, 8.518], [2.401, 1.368, 10.959], [1.654, 2.538, 10.064], [0.45, 7.837, 12.079], [2.806, 6.493, 12.463], [8.752, 9.719, 10.208], [8.574, 0.166, 7.788], [5.071, 9.236, 14.811], [7.752, 3.458, 8.353], [6.957, 8.729, 12.533], [6.997, 2.53, 9.5], [5.898, 4.518, 11.818], [8.511, 0.392, 11.321], [7.122, 0.737, 7.261], [2.515, 6.272, 6.159], [0.587, 4.054, 7.782], [7.472, 10.277, 12.415], [4.783, 3.797, 12.715], [3.346, 5.491, 10.153], [2.121, 0.061, 5.858], [1.067, 1.28, 6.193], [0.147, 7.303, 10.522], [4.037, 5.784, 5.682], [10.129, 0.573, 5.859], [1.74, 1.461, 12.485], [3.575, 5.255, 8.611], [0.416, 9.106, 7.283], [5.327, 6.061, 11.551], [7.108, 8.424, 6.862], [7.276, 4.791, 12.68], [5.492, 5.781, 6.496], [1.964, 9.177, 6.733], [9.133, 7.199, 10.039], [5.554, 8.784, 13.314], [1.657, 3.068, 8.499], [7.347, 8.009, 8.422], [1.2, 6.387, 12.348], [6.802, 8.218, 10.986], [6.373, 9.893, 6.703], [1.157, 8.092, 9.577], [0.683, 5.777, 10.913], [0.406, 1.057, 13.342], [0.985, 2.749, 5.484], [1.237, 5.369, 5.611], [7.973, 1.723, 10.547], [6.233, 7.219, 6.23], [6.572, 4.59, 6.17], [0.334, 4.105, 6.181], [4.742, 7.87, 15.624], [5.74, 8.091, 19.198], [2.28, 8.265, 22.695], [0.517, 3.331, 24.51], [4.029, 7.151, 22.982], [5.774, 5.744, 22.496], [0.484, 1.486, 20.795], [3.94, 1.731, 20.893], [7.533, 0.524, 24.447], [5.82, 0.555, 20.33], [4.025, 3.335, 24.509], [0.523, 0.522, 24.453], [4.022, 1.9, 22.984], [5.517, 1.998, 14.712], [0.529, 7.148, 22.989], [0.472, 2.966, 18.994], [7.52, 3.334, 24.506], [9.142, 1.913, 18.995], [9.789, 6.848, 18.691], [7.603, 6.77, 20.802], [2.162, 1.679, 18.933], [9.271, 4.484, 24.083], [0.397, 2.736, 16.864], [3.88, 2.914, 19.188], [2.267, 0.488, 22.498], [9.165, 0.45, 20.427], [0.415, 5.652, 13.594], [6.209, 1.427, 16.407], [2.271, 4.483, 24.084], [2.084, 9.494, 15.69], [5.772, 3.016, 22.688], [9.377, 5.715, 20.399], [4.021, 5.775, 24.45], [0.519, 1.898, 22.981], [4.035, 8.583, 24.51], [5.738, 6.072, 20.049], [0.515, 6.858, 20.91], [5.774, 4.485, 24.078], [7.528, 8.584, 24.508], [5.779, 8.268, 22.687], [3.626, 8.287, 18.911], [4.175, 4.572, 20.259], [9.272, 5.744, 22.503], [2.295, 5.646, 20.23], [7.11, 3.138, 17.583], [9.282, 9.736, 24.079], [9.282, 8.266, 22.695], [6.646, 5.767, 18.141], [1.86, 9.113, 19.767], [7.487, 9.697, 20.136], [0.533, 8.581, 24.516], [7.565, 1.689, 20.893], [2.747, 3.611, 16.348], [2.35, 0.382, 20.439], [7.524, 1.9, 22.977], [5.782, 9.733, 24.079], [9.159, 4.436, 18.678], [3.896, 7.034, 20.807], [5.776, 0.491, 22.496], [7.52, 5.776, 24.456], [7.528, 7.151, 22.983], [4.025, 0.524, 24.452], [2.27, 3.012, 22.698], [9.277, 0.491, 22.492], [2.265, 5.74, 22.5], [0.592, 4.349, 20.451], [6.303, 0.005, 18.213], [0.618, 8.846, 17.262], [4.164, 9.924, 20.107], [0.523, 5.773, 24.46], [2.28, 9.733, 24.084], [3.201, 9.4, 17.327], [9.271, 3.018, 22.69], [8.246, 5.872, 14.002], [3.672, 10.089, 14.583], [10.259, 2.379, 14.098], [0.79, 0.028, 14.526], [2.62, 2.61, 14.719], [7.082, 6.097, 15.567], [0.716, 6.364, 15.225], [9.646, 6.863, 15.65], [1.318, 5.22, 16.225], [1.908, 6.986, 18.757], [7.965, 7.669, 13.259], [2.265, 4.129, 18.509], [5.814, 2.292, 19.363], [8.385, 6.179, 17.32], [5.2, 6.207, 16.548], [7.202, 4.322, 20.238], [9.588, 2.742, 15.663], [7.596, 3.049, 19.173], [9.977, 9.385, 19.591], [6.151, 10.104, 15.616], [4.03, 2.117, 13.404], [0.493, 8.222, 18.785], [8.302, 1.681, 15.939], [4.277, 2.509, 17.221], [9.008, 4.336, 15.528], [4.061, 4.885, 15.737]]}, "structure_after_r2SCAN": {"cell_angstrom": [10.5, 10.5, 30.0], "elements": "Si O Si O O O O O O Si O O Si O O O Si O O O Si O O O Si O O O O O Si O Si Si Si Si Si Si O O O O O Si Si O O O Si O O Si O Si Si O O Si O Si O O O O Si O O O O O Si O O O O Hf O O O O Hf O O Hf O Hf Hf O O O O O Hf O Hf O Hf O Hf Hf Hf O Hf O Hf O Hf O Hf O O Hf O O Hf O Hf O O O O O O Hf Hf Hf Hf O O O O Hf O O O O O O O O O Hf O O Zr O O O O O V O O O O O O Zr Zr O V V O O Zr V O O O O", "tags": "11010110011110111000000011111010111100011100100100101001100110111001000112222112122212121111211211121212221122211211221112111221122222221111221211111111111111111111111111", "positions_angstrom": [[6.528, 9.39, 18.582], [7.369, 8.538, 17.525], [9.562, 9.841, 6.772], [1.456, 7.801, 14.919], [8.583, 8.67, 6.164], [3.78, 6.839, 18.064], [3.846, 1.57, 11.414], [3.155, 3.699, 8.327], [9.185, 4.072, 6.067], [3.797, 6.652, 11.168], [2.123, 10.4, 10.313], [9.804, 0.652, 12.122], [7.92, 8.361, 9.878], [2.905, 9.26, 8.059], [3.592, 8.113, 10.45], [6.066, 3.607, 10.364], [2.467, 8.984, 9.617], [1.441, 1.63, 7.762], [7.373, 2.01, 6.246], [2.531, 6.176, 7.777], [7.741, 3.559, 6.698], [5.068, 5.57, 8.056], [2.299, 7.861, 5.836], [6.284, 1.317, 8.518], [2.335, 1.383, 10.931], [1.605, 2.567, 10.055], [0.426, 7.844, 12.119], [2.79, 6.532, 12.463], [8.693, 9.76, 10.194], [8.574, 0.166, 7.788], [4.866, 9.564, 14.564], [7.752, 3.458, 8.353], [6.793, 8.857, 12.419], [6.954, 2.552, 9.474], [5.752, 4.525, 11.717], [8.446, 0.448, 11.282], [7.122, 0.737, 7.261], [2.515, 6.272, 6.159], [0.587, 4.054, 7.782], [7.356, 10.384, 12.353], [4.578, 3.884, 12.587], [3.301, 5.51, 10.144], [2.121, 0.061, 5.858], [1.067, 1.28, 6.193], [0.105, 7.318, 10.568], [4.037, 5.784, 5.682], [10.129, 0.573, 5.859], [1.641, 1.547, 12.438], [3.575, 5.255, 8.611], [0.416, 9.106, 7.283], [5.292, 6.117, 11.484], [7.108, 8.424, 6.862], [7.116, 4.742, 12.594], [5.492, 5.781, 6.496], [1.964, 9.177, 6.733], [9.069, 7.238, 10.139], [5.362, 8.931, 13.157], [1.657, 3.068, 8.499], [7.347, 8.009, 8.422], [1.185, 6.393, 12.379], [6.659, 8.348, 10.88], [6.373, 9.893, 6.703], [1.091, 8.111, 9.592], [0.658, 5.798, 10.939], [0.312, 1.136, 13.287], [0.985, 2.749, 5.484], [1.237, 5.369, 5.611], [7.95, 1.797, 10.532], [6.233, 7.219, 6.23], [6.572, 4.59, 6.17], [0.334, 4.105, 6.181], [4.104, 8.353, 15.38], [5.309, 8.459, 19.104], [1.842, 8.65, 22.536], [0.079, 3.717, 24.351], [3.591, 7.537, 22.822], [5.336, 6.13, 22.337], [0.055, 1.866, 20.637], [3.53, 2.13, 20.736], [7.095, 0.91, 24.288], [5.378, 0.956, 20.184], [3.587, 3.721, 24.349], [0.085, 0.908, 24.294], [3.584, 2.286, 22.824], [5.274, 2.278, 14.72], [0.091, 7.534, 22.829], [0.081, 3.352, 18.871], [7.083, 3.72, 24.347], [8.725, 2.347, 18.853], [9.368, 7.28, 18.519], [7.178, 7.158, 20.628], [1.746, 2.088, 18.796], [8.833, 4.87, 23.924], [0.088, 3.067, 16.719], [3.459, 3.338, 19.034], [1.829, 0.874, 22.339], [8.746, 0.844, 20.25], [0.437, 5.642, 13.627], [6.118, 1.602, 16.272], [1.833, 4.869, 23.924], [2.108, 9.606, 15.508], [5.335, 3.401, 22.529], [8.958, 6.133, 20.238], [3.583, 6.161, 24.29], [0.081, 2.283, 22.822], [3.597, 8.969, 24.351], [5.322, 6.447, 19.89], [0.069, 7.26, 20.765], [5.336, 4.871, 23.918], [7.09, 8.97, 24.349], [5.341, 8.654, 22.527], [3.187, 8.673, 18.85], [3.784, 5.0, 20.081], [8.834, 6.13, 22.343], [1.839, 6.032, 20.093], [6.764, 3.421, 17.374], [8.844, 10.122, 23.92], [8.844, 8.651, 22.536], [6.138, 6.11, 17.969], [1.377, 9.562, 19.58], [7.063, 10.075, 20.023], [0.096, 8.966, 24.356], [7.14, 2.082, 20.716], [2.316, 3.958, 16.179], [1.932, 0.789, 20.287], [7.086, 2.286, 22.818], [5.344, 10.119, 23.919], [8.664, 4.899, 18.492], [3.446, 7.416, 20.652], [5.338, 0.877, 22.337], [7.082, 6.162, 24.296], [7.091, 7.537, 22.823], [3.587, 0.91, 24.292], [1.832, 3.398, 22.539], [8.839, 0.876, 22.332], [1.827, 6.125, 22.341], [0.093, 4.736, 20.32], [5.89, 0.34, 18.073], [0.344, 9.132, 16.993], [3.732, 10.301, 20.032], [0.085, 6.158, 24.301], [1.842, 10.119, 23.924], [2.907, 9.848, 17.262], [8.833, 3.404, 22.531], [7.816, 5.978, 13.941], [3.563, 10.552, 14.308], [10.08, 2.445, 13.983], [0.738, 0.165, 14.49], [2.335, 2.935, 14.572], [6.597, 6.34, 15.434], [0.349, 6.558, 15.152], [9.196, 6.967, 15.469], [0.858, 5.564, 16.335], [1.478, 7.391, 18.66], [7.75, 7.773, 13.144], [1.815, 4.543, 18.468], [5.396, 2.666, 19.175], [7.911, 6.588, 17.213], [4.696, 6.617, 16.347], [6.751, 4.697, 20.077], [9.342, 2.89, 15.479], [7.167, 3.437, 19.002], [9.496, 9.906, 19.152], [6.002, 10.281, 15.422], [3.78, 2.244, 13.382], [0.068, 8.66, 18.533], [8.121, 1.768, 15.853], [3.797, 3.037, 17.111], [8.665, 4.401, 15.195], [3.528, 5.351, 15.543]]}, "run_times": ["melt and quench of 2 cells with the learned potential PET-MAD, 64 runs (170 atoms): 2,926 to 6,431 s each on 4 vCPUs (AMD EPYC, Intel Xeon).", "r²SCAN relaxation, 128 runs (170 atoms): 110 to 1,240 s each on 16 vCPUs (AMD EPYC, Intel Xeon).", "HSE06 single point, 3 runs (170 atoms): 637 to 2,384 s each on 16 vCPUs (AMD EPYC, Intel Xeon)."]}